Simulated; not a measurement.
{"formula": "Y2ZnSe4", "space_group": "Fd-3m", "property": "Raman spectrum", "method": {"name": "harmonic modes at Γ, from force constants by displacements in r²SCAN+rVV10, and Born charges and Raman tensors by perturbation theory in r²SCAN, with Placzek's formula for a powder's areas at 532 nm and 300 K, off resonance", "program": "The DFT code, with our own scripts for the modes, their symmetries and their areas", "known_error": "In our tests on 40 insulators, half of 110 measured Raman lines were met within 1.4%, and nine in ten within 7%."}, "notes": ["Strongest means of largest area. Widths aren't calculated, and a narrow line may stand taller.", "Only a few kinds of bond are examined in naming a mode's motion, so it may also stretch others.", "The remaining notes are on the crystal's structure and ground state.", "A real form can lie above another if it is made at high pressure or temperature. DFT can also misrank two forms, as r²SCAN puts rutile above anatase, and hcp Co above bcc."], "caution": "Some of these results are doubtful; see the notes after them.", "structure": {"origin_choice": 2, "cell": {"a": 11.412}, "sites": [["Y", "16c", 0, 0, 0], ["Zn", "8b", 0.375, 0.375, 0.375], ["Se", "32e", 0.2492, 0.2492, 0.2492]], "relaxed_in": "r²SCAN+rVV10", "starting_structure": "a calculated one from the Materials Project"}, "values": {"lines_allowed_by_symmetry": 5, "strongest_line_cm-1": null, "strongest_line_percent_of_area": null, "strongest_line_efficiency_1e-9_per_cm_per_sr": null, "total_efficiency_1e-9_per_cm_per_sr": null, "lines": [{"frequency_cm-1": 109, "symmetry": "T2g", "area_percent_of_strongest": null, "kinetic_energy_and_motion": "Zn 68%, Se 32%"}, {"frequency_cm-1": 122, "symmetry": "Eg", "area_percent_of_strongest": null, "kinetic_energy_and_motion": "Se 100%; bends ZnSe₄ groups"}, {"frequency_cm-1": 153, "symmetry": "T2g", "area_percent_of_strongest": null, "kinetic_energy_and_motion": "Se 92%"}, {"frequency_cm-1": 190, "symmetry": "T2g", "area_percent_of_strongest": null, "kinetic_energy_and_motion": "Se 75%, Zn 25%; stretches Zn–Se antisymmetrically"}, {"frequency_cm-1": 210, "symmetry": "A1g", "area_percent_of_strongest": null, "kinetic_energy_and_motion": "Se 100%; stretches Zn–Se symmetrically"}], "optical_modes_by_where_symmetry_allows_them": {"Raman": "A1g + Eg + 3T2g", "infrared": "4T1u", "neither Raman nor infrared": "2A2u + 2Eu + T1g + 2T2u"}, "mean_electronic_permittivity": 6.79}, "ground_state": {"method": "r²SCAN+rVV10", "program": "dft", "energy_above_hull_meV_per_atom": 47, "magnetic_order": "none"}, "notes_on_the_results": {"notes": ["In r²SCAN+rVV10 the least direct gap is only 0.62 eV, under our limit of 0.7 eV, below which a response of third order depends strongly on the gap, and may not be converged. So the lines' areas are unsettled, and nothing that rests on them counts as a value.", "By the unsettled areas, the line of largest area, at 122 cm⁻¹ and of symmetry Eg, has an efficiency of 811 × 10⁻⁹ per cm and steradian, and 87% of the area of all the lines. Together, they have 934 × 10⁻⁹ per cm and steradian.", "With a least direct gap of only 0.62 eV in r²SCAN+rVV10, the Raman strengths are rough, and in our test a gap of 1.2 eV gave ZnO the wrong strongest line. They grow fast as a gap narrows, so any error in the gap shows in them, and a laser of 2.33 eV that is near the real gap, or above it, gives other strengths, by resonance.", "A separate calculation of its harmonic spectrum, by frozen waves, found no imaginary mode at its own wavevectors.", "The remaining notes are on the crystal's structure and ground state.", "Another structure of this formula, one built by analogy with a form of Y₂ZnS₄, in space group Pnma, lies 24 meV per atom below the crystal.", "At its size, the gap in r²SCAN+rVV10 is typically 20 to 40% too narrow, by our tests, and can be under half the real one."]}, "run_times": {"this_property": ["r²SCAN+rVV10 finite-difference Γ-point phonons with their ground state (14 atoms, 5×5×5 k-mesh): 59 s on 16 vCPUs (AMD EPYC).", "r²SCAN DFPT permittivity and Born charges with their ground state (14 atoms, 5×5×5 k-mesh, 7×7×7 k-mesh for the density and further k-points of its own for the field's response): 88 s on 16 vCPUs (AMD EPYC).", "r²SCAN DFPT Raman tensors and χ⁽²⁾ with their ground state (14 atoms, 3×3×3 k-mesh, 7×7×7 k-mesh for the density and further k-points of its own for the field's response): 7.8 min on 16 vCPUs (AMD EPYC).", "Together these used 2.7 vCPU-hours."]}}